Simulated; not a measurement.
{"formula": "Ta6VW", "space_group": "Cmmm", "property": "plasma frequency and Fermi velocity", "method": {"name": "r²SCAN", "program": "The DFT code and BoltzTraP2 26.3.1", "known_error": "In our tests on 28 metals, its plasma frequencies missed the measured ones by 13% in the median and were mostly too high, most of all in the magnets Fe and FeSn, at 1.7 and 2.6 times the measured."}, "notes": ["BoltzTraP2 interpolated the bands from 11760 irreducible k-points. The sums over the Fermi surface are at 300 K, without spin–orbit coupling. The plasma frequency is Drude's, unscreened. All electrons are taken to have one mean free path λ, which isn't calculated. Correlations that make electrons heavier are left out.", "These are the figures of the magnetic order that is given, and can change much with that order.", "The remaining notes are on the crystal's structure and ground state.", "r²SCAN can give a metal moments that are too large, or that the real one lacks, and can choose the wrong order."], "caution": "Some of these results are doubtful; see the notes after them.", "structure": {"cell": {"a": 6.517, "b": 9.237, "c": 4.601}, "sites": [["Ta", "4e", 0.25, 0.25, 0], ["Ta", "4h", 0.2531, 0, 0.5], ["Ta", "4j", 0, 0.2468, 0.5], ["V", "2a", 0, 0, 0], ["W", "2b", 0.5, 0, 0]], "relaxed_in": "r²SCAN", "starting_structure": "a calculated one from the Alexandria database"}, "values": {"plasma_frequency_eV": 4.26, "rms_fermi_velocity_1e5_m_per_s": 3.5, "resistivity_times_mean_free_path_1e-16_ohm_m2": 10.6, "lowest_plasma_frequency_eV": 4.01, "highest_plasma_frequency_eV": 4.45, "resistivity_times_mean_free_path_along_best_axis_1e-16_ohm_m2": 9.88, "resistivity_times_mean_free_path_along_worst_axis_1e-16_ohm_m2": 11.1}, "ground_state": {"method": "r²SCAN", "program": "dft", "energy_above_hull_meV_per_atom": 58, "magnetic_order": "antiferromagnetic"}, "notes_on_the_results": {"notes": ["The plasma frequency is 4.45 eV along b, 4.32 along a and 4.01 along c, with a root mean square of 4.26. On their own k-mesh, these sums have 0.98 states per eV and atom at the Fermi level.", "The resistivity times λ is 9.88 × 10⁻¹⁶ Ω m² along b, 10.8 along a and 11.1 along c, with a harmonic mean of 10.6.", "These figures aren't quite converged: between the two densest k-meshes that were used, the lowest, the middle and the highest plasma frequency differ by 0.07, 0.19 and 0.16 eV, and their root mean square by 3%."]}, "run_times": {"this_property": ["r²SCAN single point with band energies, 48 runs (16 atoms, 336 k-points, spin-polarised): from 28 s (bands at 78 k-points) to 4.0 min (bands at 459 k-points) on 16 vCPUs, summing to 91 min.", "BoltzTraP2, band interpolation and Boltzmann transport, 4 runs (16 atoms, 28 bands): from 4 s (78 irreducible k-points) to 16 s (1,516 irreducible k-points) on 4 vCPUs (AMD EPYC), summing to 31 s.", "BoltzTraP2, band interpolation and Boltzmann transport, 2 runs (16 atoms, 28 bands): 46 s (4,138 irreducible k-points) and 6.4 min (11,760 irreducible k-points) on 32 vCPUs (AMD EPYC).", "Together these used 28 vCPU-hours."]}}